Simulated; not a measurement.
{"molecule": "TiH3(SH)", "what": "The cross section and rate for the ionisation of trihydrido(sulfanyl)titanium by electrons, with its polarisability, in the gas", "formula": "H4STi", "ligands": {"SH": "sulfanyl"}, "about": "Each species is calculated as one molecule in vacuum, in its lowest form found. Molecules are chosen to fill series, and some have never been made.", "series": ["The ions of MH3(SH), in the gas", "The ions of TiH3X, in the gas", "The ions of TiH₄₋ₙ(SH)ₙ, in the gas"], "method": {"structure": "The lowest form found of the neutral, a singlet, from starts that the learned potential OrbMol-v2 proposed. It was relaxed in ωB97X-D3(BJ), in PySCF.", "cross_section": "The binary-encounter-Bethe (BEB) model of Kim and Rudd (Phys. Rev. A 50, 3954), a formula with no fitted constant, on the binding and kinetic energies of Hartree–Fock orbitals from PySCF 2.15.1. Those are in def2-TZVP. The level with the largest share (95%) of the orbital that ωB97X-D3(BJ)'s ion lacks is moved to ωB97M-V's vertical ionisation energy, as is any that lies above that, and the others keep Hartree–Fock's energies, which are often too deep. The rates depend strongly on those levels, so they're rougher than the peak. It's the total over all the ions that a collision gives, but leaves out excitation followed by autoionisation. Orbitals of like energies are listed together. Atoms beyond Ne have that basis uncontracted, and SBKJC core potentials, after Huo and Kim (Chem. Phys. Lett. 319, 576). Ionisation from those cores is left out.", "on_G₀W₀'s_levels": "The same sum, on ωB97X-D3(BJ)'s orbitals in that basis, with their binding energies from PySCF's G₀W₀ (density-fitted, by analytic continuation), and with no level moved. Each estimates a band of the photoelectron spectrum, without spin–orbit coupling, though beyond about 20 eV a real band often breaks up into satellites. Levels that DFT puts deeper than 40 eV only keep DFT's energies, and are marked so. A level's make-up is Löwdin's, in the free atoms' orbitals.", "dipole_and_polarisability": "ωB97M-V without its VV10 term, in PySCF, with all electrons in x2c-TZVPPall and diffuse functions. The polarisability is the electronic part alone, from the dipole in small static fields."}, "checks_against_measurements": ["On 1 measured peak cross section of a transition metal's compound, BEB on Hartree–Fock's levels is off by 0.30 Å² (2.0%), but that is too few to judge. BEB on G₀W₀'s levels is off by 9.7%.", "The rates, and the cross sections away from the peak, aren't checked.", "On 23 measured first photoelectron bands of transition metals' compounds (mostly closed shells), G₀W₀ is off by a mean of 0.25 eV (2.6%) and at most 0.7 eV, which passes the limit of 5% that was set beforehand. Their deeper levels aren't checked.", "On 16 measured polarisabilities (of hydrides, halides, three metallocenes and OsO4), ωB97M-V is off by a mean of 0.31 Å³ (3.6%), which passes the limit of 6% that was set beforehand, as do its trends. It had no case like this one, so this counts as unchecked."], "vertical_ionisation_energy_eV": {"ωB97M-V": 10.49, "PBE0-D3(BJ)": 10.4, "r²SCAN-D4": 10.35, "B2GP-PLYP-D3(BJ)": 10.52, "CCSD(T)": 10.56}, "Hartree–Fock_orbitals_[binding_eV,kinetic_eV,electrons]": [[10.9, 19.0, 2, "moved to the ionisation energy"], [12.1, 29.3, 2], [12.5, 33.2, 4], [13.2, 15.1, 2], [15.1, 18.9, 2], [26.2, 13.2, 2], [52.9, 66.6, 6], [83.4, 37.6, 2]], "BEB_cross_section_Å²": {"12 eV": 0.236, "15 eV": 1.51, "20 eV": 3.84, "30 eV": 6.59, "50 eV": 8.42, "70 eV": 8.63, "100 eV": 8.2, "200 eV": 6.32, "500 eV": 3.64, "1000 eV": 2.19}, "its_peak": {"eV": 66, "Å²": 8.64}, "BEB_rate_coefficient_for_Maxwellian_electrons_m³_per_s": {"kT = 2 eV": {"value": 2.1e-16, "with_the_methods'_highest_and_lowest_ionisation_energies": [2e-16, 2.2e-16]}, "kT = 3 eV": {"value": 1.9e-15, "with_the_methods'_highest_and_lowest_ionisation_energies": [1.9e-15, 2e-15]}, "kT = 5 eV": {"value": 1.3e-14, "with_the_methods'_highest_and_lowest_ionisation_energies": [1.3e-14, 1.3e-14]}, "kT = 10 eV": {"value": 6.6e-14, "with_the_methods'_highest_and_lowest_ionisation_energies": [6.6e-14, 6.7e-14]}}, "on_G₀W₀'s_levels": {"G₀W₀_levels_[binding_eV,kinetic_eV,electrons,make-up]": [[10.6, 20.1, 2, "86% S 3p"], [11.3, 34.7, 2, "49% S 3p, 22% Ti 3d"], [11.3, 38.8, 4, "52% H 1s, 36% Ti 3d"], [12.2, 15.3, 2, "50% H 1s, 27% Ti 4s"], [14.5, 19.3, 2, "56% S 3p, 25% H 1s"], [22.4, 13.4, 2, "72% S 3s"], [45.4, 65.5, 6, "99% Ti 3p", "DFT's"], [70.8, 37.0, 2, "97% Ti 3s", "DFT's"]], "BEB_cross_section_Å²": {"12 eV": 0.4, "15 eV": 2.01, "20 eV": 4.47, "30 eV": 7.38, "50 eV": 9.25, "70 eV": 9.47, "100 eV": 8.99, "200 eV": 6.93, "500 eV": 3.99, "1000 eV": 2.4}, "its_peak": {"eV": 65, "Å²": 9.48}, "BEB_rate_coefficient_for_Maxwellian_electrons_m³_per_s": {"kT = 2 eV": 2.8e-16, "kT = 3 eV": 2.4e-15, "kT = 5 eV": 1.6e-14, "kT = 10 eV": 7.5e-14}, "agreement": "Its first level, at 10.58 eV, is 1% above ωB97M-V's vertical ionisation energy. Its peak is 10% above that on Hartree–Fock's levels, and its rate at kT = 3 eV is 26% above theirs."}, "in_ωB97M-V": {"dipole_moment_D": 0.67, "mean_polarisability_Å³": 9.86}, "atoms_in_ωB97X-D3(BJ)_Å": "Ti 0.000 0.000 0.000; H 1.009 -0.687 -1.163; H 0.068 1.689 -0.068; H 0.463 -0.554 1.523; S -2.112 -0.646 -0.396; H -2.309 0.683 -0.545", "run_times": ["ωB97X-D3(BJ) relaxations of a neutral species, with its vibrations, and its single points in four functionals and with spin–orbit coupling, and its ions at that structure, its Hartree–Fock orbitals and its dipole in small fields, in PySCF (6 atoms): 213 s on 4 vCPUs (AMD EPYC).", "ωB97X-D3(BJ) single points of a neutral and its cation, with the neutral's Hartree–Fock orbitals and G0W0 levels, in PySCF (6 atoms): 25 s on 4 vCPUs (Intel Xeon)."]}